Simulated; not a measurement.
{"formula": "SbP5", "space_group": "Cm", "property": "spin–orbit splittings at the band edges", "method": {"name": "r²SCAN with spin–orbit coupling", "program": "dft", "known_error": "In our tests on 11 semiconductors with no atom heavier than tellurium, r²SCAN's split-off energies were typically 5% under the measured ones (in Carrier and Wei, arXiv:cond-mat/0403409), while its gaps are usually too narrow, and its spin splittings have had only one test against measurement (Sakano et al., arXiv:1205.3005)."}, "notes": ["The bands, and so the gap, were made self-consistent with spin–orbit coupling, with no atom moved.", "Coordinates of k are in the reciprocal axes of the conventional cell.", "The remaining notes are on the crystal's structure and ground state.", "Without spin–orbit coupling, a narrow gap in r²SCAN+rVV10 of a compound of Sb, Te, Hg or Tl can be too wide as well as too narrow."], "structure": {"cell": {"a": 14.8, "b": 3.424, "c": 6.006, "beta": 113.41}, "sites": [["Sb", "2a", 0, 0, 0], ["P", "2a", 0.0287, 0, 0.5974], ["P", "2a", 0.32, 0, 0.1158], ["P", "2a", 0.3652, 0, 0.8025], ["P", "2a", 0.633, 0, 0.6382], ["P", "2a", 0.7139, 0, 0.0394]], "relaxed_in": "r²SCAN+rVV10", "starting_structure": "a calculated one from the Alexandria database"}, "values": {"r²SCAN_gap_without_the_coupling_eV": 0.69, "r²SCAN_gap_with_the_coupling_eV": 0.68, "valence_top_at": "near k = (0.25, 0.03, 0.44)", "conduction_bottom_at": "near k = (0.92, 0, −0.5)", "valence_spin_splitting_meV": 34, "conduction_spin_splitting_meV": 3, "conduction_spin_splitting_coefficient_α_eV_Å": 0.15}, "ground_state": {"method": "r²SCAN+rVV10", "program": "dft", "energy_above_hull_meV_per_atom": 100, "magnetic_order": "none"}, "notes_on_the_results": {"notes": ["Without the coupling, neither edge is a threefold level that lies clear of the other bands, so no split-off energy is given.", "Spins at the valence edge: the band's two branches lie 34 meV apart. The edge lies 0.120 Å⁻¹ from the zone-boundary point k = (0, 0, 0.5), where time reversal makes them meet, and 20 meV higher than the band there. The mean of the two branches is higher at the edge too, and without the coupling the edge already lies 0.15 Å⁻¹ from that point. So it has been moved by something besides the splitting, and no linear coefficient describes it. Close to that point the band's branches part by 2αk, with α of 0.19 eV Å along [2 0 −3], 0.07 along [0 1 0], and next to nothing at right angles to both, which doesn't count as the edge's.", "Spins at the conduction edge: the band's two branches lie 2.5 meV apart. The edge lies 0.039 Å⁻¹ from the zone-boundary point k = (1, 0, −0.5), where time reversal makes them meet, and 1.1 meV lower than the band there. Near that point they part by 2αk, with a linear coefficient α of 0.15 eV Å roughly across [2 0 3] and next to nothing along it. The edge was found in a direction in which α is under 0.05 eV Å. The spins mix Rashba's pattern with Dresselhaus's. Their component along any one axis makes up at most 57% of their squared length, with each direction of k weighted by its splitting squared. Rashba's pattern makes up 43% of the spins' squared length, with the same weights."]}, "run_times": {"this_property": ["r²SCAN single point, 2 runs (6 atoms): 7 s (64 k-points) and 13 s (288 k-points) on 4 vCPUs (AMD EPYC).", "r²SCAN single point with band energies (6 atoms, 200 k-points, bands at 241 k-points): 10 s on 16 vCPUs (AMD EPYC).", "r²SCAN single point with band energies, 2 runs (6 atoms, 200 k-points): 12 s (bands at 10 k-points) and 13 s (bands at 55 k-points) on 4 vCPUs (AMD EPYC).", "r²SCAN+SOC single point with band energies (6 atoms, 135 k-points, with a search for the band edges over many further k-points): 18 s on 16 vCPUs (AMD EPYC).", "Together these used 10 vCPU-minutes."]}}